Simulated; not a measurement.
{"formula": "Ca2CuO2Cl", "space_group": "R-3m", "property": "effective masses", "method": {"name": "r²SCAN without spin–orbit coupling or phonons, as the bare bands' conductivity masses, averaged over each edge's carriers at 300 K", "program": "The DFT code and BoltzTraP2 26.3.1", "known_error": "We have no test on bands as narrow as its holes', whose masses depend strongly on the functional, and whose real carriers often hop as small polarons, while in our tests the electrons' masses of 12 semiconductors were 8% off HSE06's."}, "notes": ["A carrier's mass is the harmonic mean over directions.", "The distance to the next band is the least at one k-point, among the states within 0.1 eV of the edge.", "Values are capped at 50 mₑ. A heavier mass is only rough, and the interpolation's noise can make it far too light.", "Coordinates of k are in the reciprocal axes of the conventional cell.", "The remaining notes are on the crystal's structure and ground state.", "r²SCAN binds monovalent Cu in oxides too weakly against divalent Cu and the metal, by about 0.1 eV for each Cu atom in our test against measurement. So it makes Cu₂O unstable against CuO and Cu, though the real one is stable.", "r²SCAN puts Cu's and Ag's filled d levels too high, so such a compound's gap is typically 0.8 to 1.5 eV too narrow, and can close."], "caution": "Some of these results are doubtful; see the notes after them.", "values": {"electron_mass_mₑ": 1.3, "electron_masses_by_direction_mₑ": {"in the ab plane": 0.95, "along c": 6.8}, "electron_density_of_states_mass_mₑ": 3.1, "effective_density_of_conduction_states_at_300_K_per_cm3": 1.4e+20, "conduction_bottom_at": "zone-boundary point k = (0.5, 0, 0.5)", "distance_to_the_next_conduction_band_eV": 1.75, "hole_mass_mₑ": 19, "hole_masses_by_direction_mₑ": {"in the ab plane": 13, "along c": "over 50"}, "hole_density_of_states_mass_mₑ": 34, "effective_density_of_valence_states_at_300_K_per_cm3": 5.1e+21, "valence_top_at": "zone-boundary point k = (0.5, 0, 0.5)", "distance_to_the_next_valence_band_eV": 0.0}, "structure": {"cell": {"a": 3.73, "c": 26.934}, "sites": [["Ca", "6c", 0, 0, 0.2427], ["Cu", "3a", 0, 0, 0], ["O", "6c", 0, 0, 0.0669], ["Cl", "3b", 0, 0, 0.5]], "relaxed_in": "r²SCAN", "starting_structure": "a calculated one, made by putting other elements into a structure from the Materials Project or the Crystallography Open Database and relaxing it with the learned potential PET-OMat"}, "ground_state": {"method": "r²SCAN", "program": "dft", "energy_above_hull_meV_per_atom": 2, "magnetic_order": "none"}, "notes_on_the_results": {"notes": ["Holes, whose edge lies at the zone-boundary point k = (0.5, 0, 0.5): 13.0 mₑ in the ab plane and 160 along c, with a harmonic mean of 18.7. Their density-of-states mass, with all bands and valleys, is 34.4 mₑ. At the edge's own wavevector, the next band lies 0.05 eV lower. Among the states within 0.1 eV of the edge, that vertical distance falls to zero.", "HSE06 puts the valence top near k = (0.4, 0.2, 0.5), so the holes' masses may differ from these."]}, "run_times": {"this_property": ["r²SCAN single point with band energies, 5 runs (6 atoms, 100 k-points): from 10 s (bands at 66 k-points) to 27 s (bands at 257 k-points) on 4 vCPUs, summing to 1.9 min.", "BoltzTraP2, band interpolation and Boltzmann transport (6 atoms, 4 bands, 545 irreducible k-points): 10 s on 4 vCPUs (AMD EPYC).", "Together these used 8.1 vCPU-minutes."]}}